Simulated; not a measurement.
{"formula": "Sr3AcRhO6", "space_group": "R-3c", "property": "refractive index and optical absorption", "method": {"name": "r²SCAN by independent particles, moved to HSE06's gap, without excitons, local fields, phonons or spin–orbit coupling", "program": "dft", "known_error": "In our tests on 54 crystals with direct gaps over 1.2 eV, it missed the refractive index measured below the gap by 3% on average, while Abbe numbers were about a quarter too high, and absorption near the edge was often only half the measured."}, "notes": ["If this gap lies between the filled and the empty d levels of Rh, excitations within that shell can absorb light far below it.", "The onsets share the error of HSE06's gap. In our tests on 13 compounds of Ru, Rh or Os without moments, to which it gave under 2.3 eV, HSE06's gap was always wider than the measured one, by 0.35 eV on average.", "Coordinates of k are in the reciprocal axes of the conventional cell.", "The remaining notes are on the crystal's structure and ground state.", "In our tests on compounds of Rh, Ir, Pd, Pt or Au with oxygen or a halogen, the gap in r²SCAN was typically 30 to 50% narrower than HSE06's, which may itself be too wide."], "values": {"refractive_index_at_long_wavelengths": 2.06, "electronic_permittivity": 4.24, "refractive_index_at_589_nm": 2.11, "refractive_index_at_589_nm_by_polarisation": {"across c": 2.09, "along c": 2.16}, "birefringence_at_long_wavelengths": 0.062, "birefringence_at_589_nm": 0.067, "abbe_number": 27, "onset_of_direct_absorption_at_1_per_μm_eV": 3.76, "onset_above_band_gap_eV": 0.14, "onset_of_direct_absorption_at_10_per_μm_eV": 4.08, "direct_absorption_at_589_nm_per_μm": 0, "efficiency_of_an_ideal_solar_cell_0.5_μm_thick_by_direct_absorption_percent": 0.4}, "structure": {"cell": {"a": 9.835, "c": 11.986}, "sites": [["Sr", "18e", 0.3745, 0, 0.25], ["Rh", "6b", 0, 0, 0], ["Ac", "6a", 0, 0, 0.25], ["O", "36f", 0.0294, 0.1886, 0.3985]], "relaxed_in": "r²SCAN", "starting_structure": "a guess, made by putting other elements into another crystal's structure, and relaxing or resizing it with learned potentials"}, "ground_state": {"method": "r²SCAN", "program": "dft", "energy_above_hull_meV_per_atom": 36, "magnetic_order": "none"}, "notes_on_the_results": {"notes": ["Every transition is moved up by 1.44 eV, which makes the least direct gap 3.67 eV, as in HSE06. The band gap in HSE06 is 3.62 eV, and without phonons nothing is absorbed between the two.", "The transition across r²SCAN's least direct gap, at the zone-boundary point k = (0.5, 0.5, 0), is forbidden or nearly so: its Kane energy 2|p|²/m is under 0.01 eV. The first transition at that point whose mean Kane energy is 1 eV or more lies 2.09 eV higher.", "Some polarisation reaches 1 per μm at 3.75 eV, and at 3.87 eV all of them do, a spread of 0.13 eV. By axis, it is first reached at 3.75 eV across c and 3.87 eV along c.", "Up to 11 eV, the mean ε₂, smoothed by 0.1 eV, has peaks of 0.93 at 4.1 eV, 5.1 at 5.9 eV, 5.0 at 6.5 eV and 5.7 at 7.4 eV."]}, "run_times": {"this_property": ["HSE06 single point with band energies (22 atoms, 32 k-points, bands at 1 k-point): 26 s on 32 vCPUs (Intel Xeon).", "r²SCAN single point with independent-particle optics, 2 runs (22 atoms, 54 k-points): 42 s (1 k-point for the optics, 97 empty bands) and 31 min (134 empty bands, k·p interpolation between the k-points) on 4 vCPUs (Intel Xeon).", "Together these used 2.3 vCPU-hours."]}}